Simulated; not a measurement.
{"formula": "Ca3BiI3", "space_group": "Pm-3m", "property": "refractive index and optical absorption", "method": {"name": "r²SCAN with spin–orbit coupling, by independent particles, with the shift that would give HSE06's gap without the coupling, and without excitons, local fields or phonons", "program": "dft", "known_error": "In our tests it missed 15 measured gaps of compounds of Tl, Pb or Bi by 0.4 eV on average, mostly too low, and eight refractive indices were 4% too high."}, "notes": ["Each transition is smeared by 0.1 eV, which limits how well an onset is placed.", "The remaining notes are on the crystal's structure and ground state.", "Without spin–orbit coupling, the gap in r²SCAN+rVV10 of a compound of Pb, Bi or Po can be far wider than the real one, as it is in PbTe and Bi₂Te₃.", "With spin–orbit coupling a gap in r²SCAN+rVV10 is usually too narrow, so it needn't be nearer the real one than the gap without."], "caution": "Some of these results are doubtful; see the notes after them.", "structure": {"cell": {"a": 6.365}, "sites": [["Ca", "3c", 0, 0.5, 0.5], ["Bi", "1b", 0.5, 0.5, 0.5], ["I", "3d", 0.5, 0, 0]], "relaxed_in": "r²SCAN+rVV10", "starting_structure": "a calculated one, made by putting other elements into a structure from the Materials Project or the Crystallography Open Database and relaxing it with the learned potential PET-OMat"}, "values": {"refractive_index_at_long_wavelengths": 2.39, "electronic_permittivity": 5.7, "refractive_index_at_589_nm": 2.65, "abbe_number": null, "onset_of_direct_absorption_at_1_per_μm_eV": 1.52, "onset_above_band_gap_eV": 0.02, "onset_of_direct_absorption_at_10_per_μm_eV": 2.36, "direct_absorption_at_589_nm_per_μm": 6.7, "efficiency_of_an_ideal_solar_cell_0.5_μm_thick_by_direct_absorption_percent": 30.8}, "ground_state": {"method": "r²SCAN+rVV10", "program": "dft", "energy_above_hull_meV_per_atom": 10, "magnetic_order": "none"}, "notes_on_the_results": {"notes": ["Every transition is moved up by 0.40 eV, which without the coupling would make the least direct gap 1.99 eV, as in HSE06. The coupling narrows r²SCAN's least direct gap by 0.49 eV, to 1.10 eV, which the shift makes 1.50 eV. It narrows r²SCAN's band gap by 0.49 eV, and the same change turns the 1.99 eV in HSE06 into 1.50 eV.", "Up to 9 eV, the mean ε₂, smoothed by 0.1 eV, has peaks of 4.7 at 4.4 eV, 6.3 at 6.2 eV and 5.7 at 7.4 eV.", "Light of 589 nm lies above the direct gap, so the index there is the real part of a complex one, which we haven't tested and which can change fast with the wavelength. The index doesn't rise from 656 nm to 486, where it is 2.65 and 2.58, so it has no Abbe number.", "Sunlight (AM1.5G) offers 28.9 mA/cm² above the band gap of 1.50 eV, of which a film 500 nm thick on a mirror, with no reflection at its front, absorbs 27.8. With only the radiative loss of a perfect absorber with that gap, a film's efficiency would be 30.8%.", "Without the coupling, by the same functional and shift, absorption would reach 1 per μm at 1.99 eV, which is at its band gap of 1.99 eV; at 589 nm the absorption would be 4.1 per μm and the index 2.78; a film's efficiency would be 22.6%.", "The remaining notes are on the crystal's structure and ground state.", "The crystal lies 10 meV per atom above another structure of this formula, one built by analogy with a form of Ca₃PI₃, in space group I4_132."]}, "run_times": {"this_property": ["r²SCAN single point, 2 runs (7 atoms): 7 s (32 k-points) and 10 s (128 k-points) on 4 vCPUs (Intel Xeon).", "r²SCAN single point with band energies, 2 runs (7 atoms, 32 k-points): 6 s (bands at 2 k-points) and 10 s (bands at 19 k-points) on 4 vCPUs (Intel Xeon).", "HSE06 single point (7 atoms, 32 k-points): 8 s on 16 vCPUs (Intel Xeon).", "r²SCAN+SOC single point with band energies (7 atoms, 32 k-points, with a search for the band edges over many further k-points): 7 s on 16 vCPUs (Intel Xeon).", "r²SCAN+SOC single point with independent-particle optics (7 atoms, 54 k-points, 11,664-point k-mesh for the optics, 216 bands): 7.5 min on 16 vCPUs (Intel Xeon).", "r²SCAN single point with independent-particle optics (7 atoms, 54 k-points, 11,664-point k-mesh for the optics, 108 bands): 25 s on 16 vCPUs (Intel Xeon).", "r²SCAN single point with independent-particle optics (7 atoms, 54 k-points, 108 bands, k·p interpolation between the k-points): 40 s on 4 vCPUs (Intel Xeon).", "Together these used 2.3 vCPU-hours."]}}